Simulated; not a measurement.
{"formula": "Gd2CuO4", "space_group": "I4/mmm", "property": "shifts of the vibrations at Γ with pressure", "method": {"name": "harmonic modes at Γ, from force constants by displacements in r²SCAN, in cells with 2% less and more volume, with the shape and atoms relaxed, in the same magnetic order", "program": "The DFT code, with our own scripts for the modes and their slopes", "known_error": "In our only test on a metal, Sb, the slope was nearly twice the measured one, while in 14 insulators without moments, half of 62 measured slopes, all under 10 cm⁻¹ per GPa, were met within 0.4."}, "notes": ["A Grüneisen parameter is −d ln ν/d ln V, and a slope is that times the frequency over the bulk modulus, both at zero pressure and 0 K.", "In our tests, two codes' Grüneisen parameters differed by up to 0.15 for lines above 170 cm⁻¹, and mostly by up to 0.4 for those from 90 to 150, and none under 90 was compared. For a line near 90 cm⁻¹ that pressure softens fast, they were −5.9 and −4.4.", "The k-points can move a metal's low modes far: in our tests a denser mesh raised one by half in one metal, and made a large imaginary one real in another.", "The remaining notes are on the crystal's structure and ground state.", "A real form can lie above another if it is made at high pressure or temperature. DFT can also misrank two forms, as r²SCAN puts rutile above anatase, and hcp Co above bcc.", "Without a U, r²SCAN can turn an insulating oxide or halide with moments into a metal.", "r²SCAN can choose the wrong magnetic order in a metal."], "caution": "Some of these results are doubtful; see the notes after them.", "structure": {"cell": {"a": 3.878, "c": 11.874}, "sites": [["Gd", "4e", 0, 0, 0.3499], ["Cu", "2a", 0, 0, 0], ["O", "4c", 0, 0.5, 0], ["O", "4d", 0, 0.5, 0.25]], "relaxed_in": "r²SCAN", "starting_structure": "a calculated one from the Materials Project"}, "values": {"highest_mode_slope_cm-1_per_GPa": 6.4, "highest_mode_gruneisen_parameter": 1.77, "least_gruneisen_parameter_of_modes_from_50_cm-1": 0.99, "modes": [{"frequency_cm-1": 118, "symmetry": "Eg", "allowed_in": "Raman", "gruneisen_parameter": 1.4, "slope_cm-1_per_GPa": 1.1, "kinetic_energy_and_motion": "Gd 100%"}, {"frequency_cm-1": 129, "symmetry": "A2u", "allowed_in": "infrared", "gruneisen_parameter": 1.1, "slope_cm-1_per_GPa": 0.9, "kinetic_energy_and_motion": "Cu 79%, Gd 19%"}, {"frequency_cm-1": 218, "symmetry": "A1g", "allowed_in": "Raman", "gruneisen_parameter": 1.11, "slope_cm-1_per_GPa": 1.6, "kinetic_energy_and_motion": "Gd 100%"}, {"frequency_cm-1": 255, "symmetry": "A2u", "allowed_in": "infrared", "gruneisen_parameter": 2.09, "slope_cm-1_per_GPa": 3.5, "kinetic_energy_and_motion": "O 86%"}, {"frequency_cm-1": 289, "symmetry": "Eu", "allowed_in": "infrared", "gruneisen_parameter": 1.87, "slope_cm-1_per_GPa": 3.5, "kinetic_energy_and_motion": "O 80%, Cu 19%"}, {"frequency_cm-1": 348, "symmetry": "B1g", "allowed_in": "Raman", "gruneisen_parameter": 1.48, "slope_cm-1_per_GPa": 3.4, "kinetic_energy_and_motion": "O 100%"}, {"frequency_cm-1": 351, "symmetry": "Eu", "allowed_in": "infrared", "gruneisen_parameter": 1.75, "slope_cm-1_per_GPa": 4.0, "kinetic_energy_and_motion": "O 89%"}, {"frequency_cm-1": 515, "symmetry": "A2u", "allowed_in": "infrared", "gruneisen_parameter": 0.99, "slope_cm-1_per_GPa": 3.3, "kinetic_energy_and_motion": "O 97%"}, {"frequency_cm-1": 516, "symmetry": "Eg", "allowed_in": "Raman", "gruneisen_parameter": 1.08, "slope_cm-1_per_GPa": 3.6, "kinetic_energy_and_motion": "O 100%"}, {"frequency_cm-1": 553, "symmetry": "Eu", "allowed_in": "infrared", "gruneisen_parameter": 1.77, "slope_cm-1_per_GPa": 6.4, "kinetic_energy_and_motion": "O 87%; stretches Cu–O"}], "other_modes_as_cm-1_and_gruneisen_parameter": [[110, 4.1], [265, 2.84]], "bulk_modulus_GPa": 153, "percent_change_of_axes_for_1_percent_of_volume": {"a": 0.27, "c": 0.47}}, "ground_state": {"method": "r²SCAN", "program": "dft", "energy_above_hull_meV_per_atom": 9, "magnetic_order": "antiferromagnetic"}, "notes_on_the_results": {"notes": ["If it's really a metal, free electrons largely hide the infrared lines.", "Its harmonic spectrum, by frozen waves, isn't settled, since shifts of the atoms by about 0.003 Å changed the energy or the moments by more than harmonic forces allow. So its stability isn't known, and the same may have spoilt the numbers here.", "The remaining notes are on the crystal's structure and ground state.", "Another structure of this formula, one from the Materials Project in space group Cmce, lies 9 meV per atom below the crystal."]}, "run_times": {"this_property": ["r²SCAN relaxation in a fixed cell, 5 runs (7 atoms, 972 k-points, spin-polarised): from 23 s (1 step) to 87 s (3 steps) on 16 vCPUs, summing to 5.3 min.", "r²SCAN finite-difference Γ-point phonons with their ground state, 3 runs (7 atoms, 972 k-points, spin-polarised): 4.0 to 6.3 min each on 16 vCPUs, summing to 15 min.", "Together these used 5.3 vCPU-hours."]}}